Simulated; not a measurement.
{"formula": "Y4Rh2Ga", "space_group": "R-3m", "property": "plasma frequency and Fermi velocity", "method": {"name": "r²SCAN", "program": "The DFT code and BoltzTraP2 26.3.1", "known_error": "In our tests on 28 metals, its plasma frequencies missed the measured ones by 13% in the median and were mostly too high, most of all in the magnets Fe and FeSn, at 1.7 and 2.6 times the measured."}, "notes": ["BoltzTraP2 interpolated the bands from 144 irreducible k-points. The sums over the Fermi surface are at 300 K, without spin–orbit coupling. The plasma frequency is Drude's, unscreened. All electrons are taken to have one mean free path λ, which isn't calculated. Correlations that make electrons heavier are left out."], "values": {"plasma_frequency_eV": 3.45, "rms_fermi_velocity_1e5_m_per_s": 4.32, "resistivity_times_mean_free_path_1e-16_ohm_m2": 18.6, "lowest_plasma_frequency_eV": 3.38, "highest_plasma_frequency_eV": 3.58, "resistivity_times_mean_free_path_along_best_axis_1e-16_ohm_m2": 16.6, "resistivity_times_mean_free_path_along_worst_axis_1e-16_ohm_m2": 19.8}, "structure": {"cell": {"a": 4.882, "c": 23.723}, "sites": [["Y", "6c", 0, 0, 0.1282], ["Y", "6c", 0, 0, 0.3798], ["Rh", "6c", 0, 0, 0.2516], ["Ga", "3a", 0, 0, 0]], "relaxed_in": "r²SCAN", "starting_structure": "a calculated one from the Alexandria database"}, "ground_state": {"method": "r²SCAN", "program": "dft", "energy_above_hull_meV_per_atom": 85, "magnetic_order": "none"}, "notes_on_the_results": {"notes": ["The plasma frequency is 3.38 eV in the ab plane and 3.58 along c, with a root mean square of 3.45. On their own k-mesh, these sums have 0.57 states per eV and atom at the Fermi level.", "The resistivity times λ is 19.8 × 10⁻¹⁶ Ω m² in the ab plane and 16.6 along c, with a harmonic mean of 18.6."]}, "run_times": {"this_property": ["r²SCAN single point with band energies, 2 runs (7 atoms, 256 k-points): 16 s (bands at 58 k-points) and 26 s (bands at 144 k-points) on 4 vCPUs (Intel Xeon).", "r²SCAN single point with band energies (7 atoms, 256 k-points, bands at 320 k-points): 15 s on 16 vCPUs (Intel Xeon).", "BoltzTraP2, band interpolation and Boltzmann transport, 2 runs (7 atoms, 4 bands): 3 s (58 irreducible k-points) and 3 s (144 irreducible k-points) on 4 vCPUs (AMD EPYC).", "Together these used 7.2 vCPU-minutes."]}}